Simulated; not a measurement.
{"formula": "Ca2Ni5Sb3", "space_group": "Cmc2_1", "property": "relaxed structure and formation energy", "method": {"name": "r²SCAN", "program": "dft", "known_error": "On compounds other than oxides and halides in our tests, it missed measured formation enthalpies by 0.06 eV per atom and volumes by 1.6% on average. Its competing phases and elements may have used any of our builds. Put on one zero, their energies agreed within 0.13 meV per atom in nine of ten, but about one magnetic run in fifty ended in another state."}, "notes": ["A learned potential took the relaxation's first steps, and DFT finished it. No distortion of lower symmetry was looked for, except any that an order of spins or orbitals brings, so the crystal may be unstable against one.", "The values with spin–orbit coupling rest on a further run, with no atom moved. All the others leave it out.", "The hull is built from a list of measured and predicted phases of these elements, in the same method. Most of those were relaxed by a learned potential and then loosely by DFT, which in a few left the potential's cell as it was.", "In our tests the cohesive energies of 22 transition metals missed by 0.4 eV per atom on average, and a compound carries its elements' errors in proportion.", "The states at the Fermi level are averaged over about 0.1 eV.", "A label such as Ca1 counts that element's sites, in the structure's order.", "The formation energy is relative to fcc Ca, ferromagnetic fcc Ni and rhombohedral Sb.", "Our list of phases has no other structure of this formula, so none was compared."], "values": {"formation_energy_eV_per_atom": -0.432, "energy_above_hull_meV_per_atom": 67, "cohesive_energy_eV_per_atom": 3.94, "band_gap_eV": 0.0, "states_at_fermi_level_per_eV_per_atom": 0.52, "unenhanced_sommerfeld_coefficient_mJ_per_K2_per_mol_of_atoms": 1.22, "density_g_per_cm3": 6.85, "volume_Å3_per_atom": 17.9, "magnetic_order": "none", "formation_energy_with_spin_orbit_eV_per_atom": -0.43, "band_gap_with_spin_orbit_eV": 0.0, "states_at_fermi_level_with_spin_orbit_per_eV_per_atom": 0.52, "dimensions_of_bonding": 3, "is_polar": true, "nearest_neighbours_Å": {"Ni–Sb": 2.46, "Ni–Ni": 2.47, "Ca–Ni": 2.9}, "neighbours": {"Ca1": "6 Ni (2 at 2.90 and 4 at 3.26 to 3.48 Å), 6 Sb at 3.02 to 3.32 Å and 4 Ca (2 at 3.77 and 2 at 3.86 Å)", "Ca2": "8 Ni at 3.01 to 3.51 Å, 6 Sb (2 at 3.23, 2 at 3.25 and 2 at 3.34 Å) and 2 Ca at 3.86 Å", "Ni1": "3 Sb (2 at 2.57 and 1 at 2.64 Å), 4 Ni (2 at 2.61, 1 at 2.63 and 1 at 2.81 Å) and 4 Ca (1 at 3.36, 2 at 3.43 and 1 at 3.48 Å) [2 more Sb at 3.41 Å]", "Ni2": "4 Sb at 2.59 Å, 6 Ni at 2.63 to 2.69 Å and 1 Ca at 3.01 Å", "Ni3": "3 Sb at 2.48 Å, 5 Ni at 2.68 to 3.09 Å and 3 Ca (2 at 3.08 and 1 at 3.30 Å)", "Ni4": "4 Sb (1 at 2.46, 2 at 2.56 and 1 at 2.59 Å), 6 Ni (5 at 2.47 to 2.65 and 1 at 3.09 Å) and 1 Ca at 3.35 Å", "Ni5": "1 Ni at 2.47 Å, 4 Sb (2 at 2.58, 1 at 2.60 and 1 at 2.73 Å) and 5 Ca (2 at 2.90, 2 at 3.26 and 1 at 3.51 Å)", "Sb1": "6 Ni at 2.56 to 2.64 Å and 4 Ca (1 at 3.02, 2 at 3.23 and 1 at 3.32 Å)", "Sb2": "7 Ni (1 at 2.46, 3 at 2.48 and 3 at 2.59 Å) and 3 Ca (1 at 3.25 and 2 at 3.34 Å)", "Sb3": "5 Ni at 2.57 to 2.73 Å and 5 Ca (2 at 3.16, 2 at 3.18 and 1 at 3.25 Å)"}, "shortest_distances_of_other_pairs_Å": {"Sb–Sb": 3.77}, "lowest_mixture_of_other_formulas": [{"formula": "Ca4Sb3", "space_group": "Pbam", "share_of_atoms": 0.35, "formation_energy_eV_per_atom": -1.208, "structure_is_by_analogy": true}, {"formula": "Ni", "share_of_atoms": 0.35}, {"formula": "NiSb", "space_group": "P6_3/mmc", "share_of_atoms": 0.3, "formation_energy_eV_per_atom": -0.255, "structure_is_from": "the Materials Project"}], "energy_above_that_mixture_meV_per_atom": 67}, "structure": {"cell": {"a": 4.244, "b": 23.15, "c": 7.29}, "sites": [["Ca", "4a", 0, 0.0207, 0], ["Ca", "4a", 0, 0.3399, 0.4875], ["Ni", "4a", 0, 0.1206, 0.3351], ["Ni", "4a", 0, 0.2114, 0.5511], ["Ni", "4a", 0, 0.233, 0.1885], ["Ni", "4a", 0, 0.3566, 0.0308], ["Ni", "4a", 0, 0.4539, 0.1699], ["Sb", "4a", 0, 0.1091, 0.6948], ["Sb", "4a", 0, 0.2644, 0.8636], ["Sb", "4a", 0, 0.4411, 0.7973]], "relaxed_in": "r²SCAN", "before_relaxation": {"source": "a calculated one from the Alexandria database", "space_group": "Cmc2_1", "cell": {"a": 4.307, "b": 23.25, "c": 7.308}, "sites": [["Ca", "4a", 0, 0.0209, 0], ["Ca", "4a", 0, 0.3406, 0.483], ["Ni", "4a", 0, 0.1213, 0.3285], ["Ni", "4a", 0, 0.2116, 0.5443], ["Ni", "4a", 0, 0.232, 0.1825], ["Ni", "4a", 0, 0.3557, 0.0321], ["Ni", "4a", 0, 0.4536, 0.1754], ["Sb", "4a", 0, 0.1088, 0.69], ["Sb", "4a", 0, 0.2641, 0.8564], ["Sb", "4a", 0, 0.4404, 0.7968]]}}, "notes_on_the_results": {"notes": ["No lower state came from starting with parallel or opposed spins."]}, "run_times": {"relaxation_and_ground_state": ["The learned potential PET-OMat, first guess at the structure, which DFT may not use (20 atoms): 13 s on 4 vCPUs (AMD EPYC).", "r²SCAN single point (20 atoms, 36 k-points, spin-polarised): 99 s on 4 vCPUs (Intel Xeon).", "r²SCAN single point, 11 runs (20 atoms): from 27 s (135 k-points, light settings) to 2.0 min (135 k-points, spin-polarised, light settings) on 16 vCPUs (Intel Xeon), summing to 9.3 min.", "r²SCAN relaxation (20 atoms, 135 k-points, 7 steps): 61 s on 16 vCPUs (Intel Xeon).", "r²SCAN single point with band energies (20 atoms, 120 k-points, bands at 168 k-points): 2.0 min on 16 vCPUs (Intel Xeon).", "r²SCAN single point with density of states (20 atoms, 80 k-points, 640-point k-mesh for the density of states): 29 s on 16 vCPUs (AMD EPYC).", "r²SCAN+SOC single point with density of states (20 atoms, 80 k-points, 640-point k-mesh for the density of states): 5.4 min on 16 vCPUs (Intel Xeon).", "Together these used 5.0 vCPU-hours."]}}